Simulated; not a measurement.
{"reaction": "InH2(iBu) → InH3 + Me2C=CH2", "what": "β-Hydride elimination from iBu in dihydrido(isobutyl)indium, in the gas", "ligands": {"iBu": "isobutyl"}, "about": "Each species is calculated as one uncharged molecule in vacuum, in its lowest form found, whatever its form in a real solid, liquid or vapour. Molecules are chosen to fill series, and some have never been made.", "series": ["β-Hydride elimination from iBu in MH2(iBu), in the gas", "β-Hydride elimination from X in InH2X, in the gas", "β-Hydride elimination from iBu in In(iBu)Z2, in the gas"], "method": {"program": "The DFT code, in Gaussian basis sets, with all electrons and scalar relativity (X2C).", "structures": "Shapes, conformers and spins were searched with the learned potential OrbMol-v2. The lowest few of each spin were then relaxed in PBE0-D3(BJ), which also gave the harmonic vibrations. That used x2c-TZVPPall on C and H, and the energies' basis on other atoms.", "energies": "Single points on those structures, each with a search for lower electronic states, in x2c-TZVPPall (quadruple zeta from K on) with added diffuse functions, and with no counterpoise correction. Open shells are unrestricted, and so is a singlet where that lowers it. Each species has the spin that is lowest in ωB97M-V, which is the main method. ωB97M(2) is a double hybrid.", "CCSD(T)": "On restricted Hartree–Fock orbitals, in x2c-TZVPPall, plus MP2's change on going to x2c-QZVPPall with added diffuse functions. Hf to Hg instead have cc-pwCVTZ-PP and cc-pwCVQZ-PP, with core potentials. The valence is correlated, with any shells just under it, and the rest is frozen. It isn't extrapolated to a complete basis.", "thermal_terms": "An ideal gas at 1 bar, of rigid rotors with PBE0-D3(BJ)'s unscaled harmonic vibrations. The entropy of modes under about 100 cm⁻¹ is damped by Grimme's formula. Only one conformer counts, so entropies and free energies of floppy molecules are rough. All the methods share these terms, and the spin–orbit shift.", "charges_and_bond_orders": "Intrinsic charges and spin populations come from the DFT code's own form of intrinsic atomic orbitals, and bond orders are Wiberg–Mayer indices in similar orbitals.", "spin_orbit_coupling": "Its shift is that of self-consistent two-component PBE0, in a triple-zeta basis with spin–orbit core potentials on heavy atoms. A light degenerate radical has its first-order lowering instead, and a free F, Cl or Br atom has its hydride's shift plus that lowering (an atom's from the DFT code's built-in PBE atom)."}, "check_against_measurements": "This kind of step is unchecked, as the check had no such case. On 16 measured enthalpies of reductive elimination (of H2, CH4, SiH4 or a halogen, mostly from groups 13 and 14), ωB97M-V is off by a mean of 11 kJ/mol (3.7%), and passes the marks that were set beforehand.", "check_of_the_search": "Of 139 random reactions that were searched again, with 2.5 times the effort and other random starts, 0 of 263 species and 2 of 32 saddles came out over 4 kJ/mol lower. The largest fall in a barrier was 41 kJ/mol (13%). The reaction enthalpies moved by a mean of 0.1 kJ/mol (0.04%). That leaves out 1 whose repeat hadn't ended.", "products_less_reactants": {"enthalpy_at_298_K_kJ_per_mol": {"ωB97M-V": 82.9, "PBE0-D3(BJ)": 91.7, "r²SCAN-D4": 83.0, "ωB97M(2)": 86.6, "CCSD(T)": 86.5}, "agreement": "The 5 values agree on its sign. They span 9 kJ/mol, or 11% of ωB97M-V's.", "its_parts_kJ_per_mol": {"ωB97M-V electronic energy": 100.6, "spin–orbit shift": 0.0, "PBE0-D3(BJ) zero-point energy": -20.5, "heating to 298 K": 2.9}, "PBE0-D3(BJ)_entropy_at_298_K_J_per_mol_K": 144, "ωB97M-V_Gibbs_energy_at_1_bar_kJ_per_mol": {"298 K": 40, "500 K": 10, "700 K": -20}, "D3(BJ)_dispersion's_part_of_PBE0's_value_kJ_per_mol": 10.8}, "barrier": {"path": "One step, in the reactant's spin, in which a hydrogen moves from the ligand's β carbon to the centre, through a four-membered ring. No other mechanism was searched, and one may be faster.", "search": "It's the lowest found in 16 tries with the learned potential OrbMol-v2, refined in PBE0-D3(BJ). Only the potential's own saddle, which lies close by, was followed downhill to both sides.", "check_against_measurements": "This reaction counts as unchecked, as the check had too few cases like it. A check on 9 measured activation energies (of β-hydride elimination from alkyls of B, Al and Ga, and of the decay of SiH4, Si2H6 and GeH4) missed its marks, as only 5 gave a saddle in PBE0. With ωB97M-V added for such saddles, 9 of the same cases give one, and ωB97M-V is off by a mean of 10 kJ/mol (6.3%), and most on Si2H6, whose saddle lies under its products. Its changes between like molecules are 83% off, and too few are clear for a verdict.", "from_the_separate_reactants_to_the_saddle_without_tunnelling": {"enthalpy_at_298_K_kJ_per_mol": {"ωB97M-V": 126.5, "PBE0-D3(BJ)": 121.8, "r²SCAN-D4": 107.2, "ωB97M(2)": 125.9, "CCSD(T)": 127.1}, "agreement": "The 5 values agree on its sign. They span 20 kJ/mol, or 16% of ωB97M-V's.", "its_parts_kJ_per_mol": {"ωB97M-V electronic energy": 140.6, "spin–orbit shift": 0.2, "PBE0-D3(BJ) zero-point energy": -12.7, "heating to 298 K": -1.6}, "PBE0-D3(BJ)_entropy_at_298_K_J_per_mol_K": -14, "ωB97M-V_Gibbs_energy_at_1_bar_kJ_per_mol": {"298 K": 131, "500 K": 133, "700 K": 134}, "D3(BJ)_dispersion's_part_of_PBE0's_value_kJ_per_mol": -0.9}, "saddle_in_PBE0-D3(BJ)": {"imaginary_wavenumber_cm⁻¹": 851, "breaking": [{"bond": "C–H", "length_Å": 1.687, "order": 0.29}, {"bond": "In–C", "length_Å": 2.337, "order": 0.52}], "forming": [{"bond": "In–H", "length_Å": 1.854, "order": 0.55}], "moving_hydrogen's_intrinsic_charge_e": -0.14, "centre's_intrinsic_charge_e": 0.48, "atoms_Å": "In 0.000 0.000 0.000; H -1.617 0.211 0.500; H 1.273 0.923 -0.660; C 2.152 -2.681 0.209; C 0.670 -2.439 0.172; C -0.152 -3.249 1.134; C 0.085 -2.079 -1.065; H 2.690 -1.950 -0.394; H 2.544 -2.658 1.225; H 2.341 -3.672 -0.217; H 0.778 -1.138 1.240; H -1.186 -2.905 1.162; H -0.153 -4.287 0.784; H 0.257 -3.222 2.143; H -0.938 -2.378 -1.257; H 0.731 -1.967 -1.927"}}, "rates": {"method": "Transition-state theory for this one path, with no tunnelling or recrossing. It's capped where the step or its reverse would outrun the collisions of hard spheres 5 Å across. It's the forward rate alone, in the high-pressure limit, so a small molecule at a reactor's pressure can be far slower, and a surface far faster. The rates aren't checked against measurements, and an error of 10 kJ/mol changes one 8-fold at 300 °C. The methods share their entropies, whose error can be tenfold too, and isn't in the spread.", "200 °C": {"log10_of_the_rate_per_s": {"ωB97M-V": -1.6, "PBE0-D3(BJ)": -1.1, "r²SCAN-D4": 0.5, "ωB97M(2)": -1.6, "CCSD(T)": -1.7}, "spread_across_methods_in_powers_of_ten": 2.2, "in_ωB97M-V": {"set_by": "the saddle", "ΔH_kJ_per_mol": 126, "log10_of_the_prefactor_of_exp(−ΔH/RT)_per_s": 12.3}}, "300 °C": {"log10_of_the_rate_per_s": {"ωB97M-V": 1.0, "PBE0-D3(BJ)": 1.4, "r²SCAN-D4": 2.7, "ωB97M(2)": 1.0, "CCSD(T)": 0.9}, "spread_across_methods_in_powers_of_ten": 1.8, "in_ωB97M-V": {"set_by": "the saddle", "ΔH_kJ_per_mol": 126, "log10_of_the_prefactor_of_exp(−ΔH/RT)_per_s": 12.5}}, "400 °C": {"log10_of_the_rate_per_s": {"ωB97M-V": 2.8, "PBE0-D3(BJ)": 3.1, "r²SCAN-D4": 4.3, "ωB97M(2)": 2.8, "CCSD(T)": 2.7}, "spread_across_methods_in_powers_of_ten": 1.5, "in_ωB97M-V": {"set_by": "the saddle", "ΔH_kJ_per_mol": 126, "log10_of_the_prefactor_of_exp(−ΔH/RT)_per_s": 12.6}}}, "species": [{"species": "InH2(iBu)", "name": "dihydrido(isobutyl)indium", "formula": "C4H11In", "spin": "singlet", "starts_relaxed": {"by the learned potential": 32, "by DFT, until clearly higher": 3}, "in_PBE0-D3(BJ)": {"bonds_to_the_centre": [{"ligand": "H", "count": 2, "distances_Å": {"In–H": 1.733}, "bond_order": 0.92, "relaxed_force_constant_N_per_m": 181, "ligand's_intrinsic_charge_e": -0.19}, {"ligand": "iBu", "count": 1, "distances_Å": {"In–C": 2.17}, "bond_order": 0.87, "relaxed_force_constant_N_per_m": 180, "ligand's_intrinsic_charge_e": -0.27}], "angles_degrees": {"C–In–H": [118, 124], "H–In–H": [118]}, "centre's_charge_e": {"intrinsic": 0.64, "Bader": 1.13}, "dipole_moment_D": 1.1, "highest_filled_level_eV": -7.09, "orbital_gap_eV": 5.59, "zero_point_energy_kJ_per_mol": 347.3, "entropy_at_298_K_J_per_mol_K": 375, "strongest_harmonic_infrared_bands_[cm⁻¹,km/mol]": [[458, 76], [613, 207], [1774, 338], [1782, 179], [3100, 75]], "atoms_Å": "In 0.000 0.000 0.000; H 0.401 -1.667 0.252; H -1.428 0.371 -0.914; C 3.437 0.519 0.712; C 2.435 1.287 1.560; C 2.090 0.513 2.823; C 1.186 1.648 0.764; H 3.700 1.074 -0.192; H 4.358 0.320 1.264; H 3.024 -0.448 0.405; H 2.918 2.223 1.871; H 1.381 1.064 3.446; H 1.640 -0.454 2.574; H 2.980 0.313 3.424; H 1.444 2.263 -0.104; H 0.505 2.258 1.367"}}, {"species": "InH3", "name": "indium trihydride", "formula": "H3In", "spin": "singlet", "starts_relaxed": {"by the learned potential": 16, "by DFT, until clearly higher": 3}, "in_PBE0-D3(BJ)": {"bonds_to_the_centre": [{"ligand": "H", "count": 3, "distances_Å": {"In–H": 1.725}, "bond_order": 0.94, "relaxed_force_constant_N_per_m": 189, "ligand's_intrinsic_charge_e": -0.18}], "angles_degrees": {"H–In–H": [120]}, "centre's_charge_e": {"intrinsic": 0.55, "Bader": 1.1}, "dipole_moment_D": 0.0, "highest_filled_level_eV": -8.17, "orbital_gap_eV": 6.27, "zero_point_energy_kJ_per_mol": 43.5, "entropy_at_298_K_J_per_mol_K": 229, "strongest_harmonic_infrared_bands_[cm⁻¹,km/mol]": [[603, 333], [622, 185], [1812, 604]], "atoms_Å": "In 0.000 0.000 0.000; H -1.164 -0.651 -1.095; H 1.631 -0.562 -0.040; H -0.467 1.212 1.135"}}, {"species": "Me2C=CH2", "name": "isobutene", "formula": "C4H8", "smiles": "C=C(C)C", "spin": "singlet"}], "run_times": ["search over shapes, conformers and spins, with the learned potential OrbMol-v2, 3 runs (4 to 16 atoms): 14 to 86 s each on 4 vCPUs (AMD EPYC, Intel Xeon).", "PBE0-D3(BJ) relaxations and vibrations, in the DFT code (16 atoms): 201 s on 8 vCPUs (AMD EPYC).", "single points in four functionals, with PBE0's charges and bond orders, in the DFT code, 2 runs (16 atoms): 86 to 98 s each on 8 vCPUs (AMD EPYC).", "PBE0-D3(BJ) relaxations and vibrations, in the DFT code, 2 runs (4 to 12 atoms): 16 to 63 s each on 4 vCPUs (AMD EPYC).", "single points in four functionals, with PBE0's charges and bond orders, in the DFT code, 2 runs (4 to 12 atoms): 23 to 53 s each on 4 vCPUs (AMD EPYC).", "PBE0 single points without and with spin–orbit coupling, in the DFT code, 4 runs (4 to 16 atoms): 4 to 16 s each on 4 vCPUs (AMD EPYC).", "CCSD(T) in a triple-zeta basis, and MP2 in a quadruple-zeta one, in the DFT code, 2 runs (16 atoms): 64 to 88 s each on 16 vCPUs (AMD EPYC).", "CCSD(T) in a triple-zeta basis, and MP2 in a quadruple-zeta one, in the DFT code (4 atoms): 9 s on 4 vCPUs (AMD EPYC).", "CCSD(T) in a triple-zeta basis, and MP2 in a quadruple-zeta one, in the DFT code (12 atoms): 16 s on 8 vCPUs (AMD EPYC).", "search for the saddle point, with the learned potential OrbMol-v2 (16 atoms): 278 s on 4 vCPUs (AMD EPYC).", "PBE0-D3(BJ) saddle search and vibrations, in the DFT code (16 atoms): 77 s on 8 vCPUs (AMD EPYC)."]}